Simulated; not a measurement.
{"formula": "CrO2", "space_group": "P4_2/mnm", "property": "the paramagnet's gap, local moments and mass enhancement, from its d electrons' repulsion", "method": {"name": "DFT+DMFT, starting from the crystal as relaxed in r²SCAN+U (U = 1 eV on Cr)", "program": "w2dynamics 1.1.5; Quantum ESPRESSO 7.5; TRIQS 4.0.2", "settings": {"double_counting": "following", "kelvin": 600, "anion_u": true}, "run_in": "r²SCAN+DMFT at 600 K", "by_quantity": ["band gap: r²SCAN+DMFT at 600 K, paramagnetic"], "in_general": "Dynamical mean-field theory solves open d shells' density–density repulsion by quantum Monte Carlo, without magnetic order, spin–orbit coupling or correlations between atoms. It starts from DFT, with a fixed U lowering anions' p levels. U is from linear response (±0.5 eV), and J 70% of the atom's. Gaps are mostly within 1 eV of measurement (Fe₂O₃'s is nearly doubled), γ within about threefold. Some Mott insulators stay metallic. Its bands are r²SCAN's, or PBEsol's if that loop fails, lets a d count run away or loses a high spin. In our tests its gaps on r²SCAN's and PBEsol's bands differed by up to about 0.8 eV, either way. On r²SCAN's its γ was lower in 9 of 10 metals, typically by 15%, and so further below measurement in 8. On r²SCAN's bands over a third of the high-spin oxides of Mn, Fe and Co didn't settle, and so got no values. On PBEsol's, the fluoride MnF₂'s gap is 2 to 4 eV too narrow. Quantum ESPRESSO gives the bands and U. TRIQS gives the orbitals and lattice sums, and w2dynamics the Monte Carlo, which TRIQS repeats. Our own scripts run the loop, fit the self-energy, and derive gaps, masses and γ.", "caveats": ["Hund's coupling, the double counting and the use of a U on anions were chosen here to suit measured gaps, masses and heat capacities, perhaps including this crystal's."]}, "notes": ["DFT+DMFT of the paramagnet at 600 K, by w2dynamics and TRIQS on Quantum ESPRESSO's r²SCAN bands without spin (with a GGA's pseudopotentials). The p levels are lowered by a fixed U, from linear response in other compounds: 8 eV on O. The d shells have U from linear response in PBEsol and J at 70% of the free atom's: 5.9 and 0.70 eV for Cr."], "structure": {"cell": {"a": 4.41, "c": 2.925}, "sites": [["Cr", "2a", 0, 0, 0], ["O", "4f", 0.3025, 0.3025, 0]], "relaxed_in": "r²SCAN+U (U = 1 eV on Cr)", "starting_structure": "a measured one from the Crystallography Open Database"}, "values": {"paramagnet's_state_by_DMFT_(insulator_semimetal_bad_metal_damped_metal_or_Fermi_liquid)": "bad metal", "paramagnet's_gap_by_DMFT_in_eV": 0, "magnetic_ions'_share_of_the_states_at_the_poorer_edge_of_the_gap_by_DMFT_taken_as_0_if_there_is_no_gap_or_a_wide_band_sets_it_in_%": 0, "mass_enhancement_by_DMFT": null, "electronic_heat_capacity_coefficient_γ_by_DMFT_per_formula_unit_in_mJ/(mol_K²)": null, "paramagnet's_largest_lasting_local_moment_along_one_axis_by_DMFT_in_μB": 1.9, "largest_instantaneous_local_moment_along_one_axis_by_DMFT_in_μB": 2.34}, "notes_on_the_results": {"notes": ["The paramagnet has no gap. Within a few kT of the Fermi level it has 0.41 states per eV per atom, against 1.70 in the bands. Those states are 78% Cr d. It is a bad metal: at 600 K, electrons in 1 of Cr's d orbitals scatter off their moments too strongly to form quasiparticles, so no mass is given.", "Cr's d shell holds 3.67 electrons with its share of the bonds (3.91 in the bands), and that number fluctuates by ±0.89. Electrons in each orbital, lowest level first (x lies along a, and z at right angles to a and b): t₂g 1.06; t₂g 0.94; t₂g (dx²−y²) 0.61; eg 0.55; eg 0.51.", "Cr's moment is 2.34 μB at any instant, as a root mean square along one axis, and 1.92 μB of that lasts rather than being screened. Independent electrons with these occupations would have 1.48 μB at any instant. Its d states peak at about −5.2, −0.2, +1.7, +2.6 and +4.9 eV from the Fermi level. Peaks that lie over 1 eV away are rough, and may merge. A broad band may give none, though it holds many states. A lasting moment is the square root of the spin's correlation over an imaginary time of ħ/2kT. In a Fermi liquid it shrinks on cooling, and under about 0.15 μB it can't be told from zero."]}, "run_times": {"this_calculation": ["Quantum ESPRESSO, DFPT@PBEsol linear-response Hubbard U with its ground state (6 atoms, 1 perturbed atom, coarse k- and q-meshes): 2.1 min on 16 vCPUs (AMD EPYC)."]}}